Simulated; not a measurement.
{"series": "The Σ97 (940)[001] symmetric tilt boundary in fcc crystals", "what_changes": "the crystal", "about": "These values are gathered from the members' own records, and the series may have further members that aren't given here. A pair of members is compared in the methods that have both. The methods disagree on it if two put it in opposite orders, each by more than any stated margin, and it's otherwise too close to tell if one is within that margin. Signs are counted likewise. A percentage is null where the mean size is within the margin. Agreement between methods doesn't show that they're right.", "quantities": [{"quantity": "the boundary's energy, in J/m²", "methods_and_checks": ["DFT at 0 K in the DFT code, on the lowest form that a search with potentials found, but for any that was set aside. r²SCAN relaxed it, and PBEsol and RPBE are single points, scaled to their own bulk volumes. The parted faces keep the boundary's repeat, with no larger reconstruction, and may keep part of the boundary. This sort missed its lab check, of clean boundaries in metals. The median of three of our higher-energy boundaries stood for a polycrystal. The energies were measured hot, and ours are at 0 K. Works of separation are unchecked."], "members": [{"member": "Al", "r²SCAN": 0.704, "PBEsol": 0.603, "RPBE": 0.528}, {"member": "Cu", "r²SCAN": 1.062, "PBEsol": 1.113, "RPBE": 0.866}], "agreement": {"margin": 0.02, "all methods": {"on_each_member's_sign": {"agree": 2, "disagree": 0}, "on_each_pair's_order": {"agree": 1, "disagree": 0}}, "PBEsol against r²SCAN": {"on_each_member's_sign": {"agree": 2, "disagree": 0}, "on_each_pair's_order": {"agree": 1, "disagree": 0}, "mean_difference": -0.025, "mean_absolute_difference_as_percent_of_the_mean_size": 8.6, "mean_absolute_difference_in_changes_between_members_as_percent_of_their_mean_size": 42.5}, "RPBE against r²SCAN": {"on_each_member's_sign": {"agree": 2, "disagree": 0}, "on_each_pair's_order": {"agree": 1, "disagree": 0}, "mean_difference": -0.186, "mean_absolute_difference_as_percent_of_the_mean_size": 21.1, "mean_absolute_difference_in_changes_between_members_as_percent_of_their_mean_size": 5.6}}}, {"quantity": "the work of separation, in J/m²", "methods_and_checks": ["DFT at 0 K in the DFT code, on the lowest form that a search with potentials found, but for any that was set aside. r²SCAN relaxed it, and PBEsol and RPBE are single points, scaled to their own bulk volumes. The parted faces keep the boundary's repeat, with no larger reconstruction, and may keep part of the boundary. This sort missed its lab check, of clean boundaries in metals. The median of three of our higher-energy boundaries stood for a polycrystal. The energies were measured hot, and ours are at 0 K. Works of separation are unchecked."], "members": [{"member": "Al", "r²SCAN": 1.64, "PBEsol": 1.8, "RPBE": 1.36}, {"member": "Cu", "r²SCAN": 2.79, "PBEsol": 2.93, "RPBE": 1.93}], "agreement": {"margin": 0.04, "all methods": {"on_each_member's_sign": {"agree": 2, "disagree": 0}, "on_each_pair's_order": {"agree": 1, "disagree": 0}}, "PBEsol against r²SCAN": {"on_each_member's_sign": {"agree": 2, "disagree": 0}, "on_each_pair's_order": {"agree": 1, "disagree": 0}, "mean_difference": 0.15, "mean_absolute_difference_as_percent_of_the_mean_size": 6.8, "mean_absolute_difference_in_changes_between_members_as_percent_of_their_mean_size": 1.7}, "RPBE against r²SCAN": {"on_each_member's_sign": {"agree": 2, "disagree": 0}, "on_each_pair's_order": {"agree": 1, "disagree": 0}, "mean_difference": -0.57, "mean_absolute_difference_as_percent_of_the_mean_size": 25.7, "mean_absolute_difference_in_changes_between_members_as_percent_of_their_mean_size": 50.4}}}, {"quantity": "the excess volume, in Å³/Å²", "methods_and_checks": ["DFT at 0 K in the DFT code, on the lowest form that a search with potentials found, but for any that was set aside. r²SCAN relaxed it, and PBEsol and RPBE are single points, scaled to their own bulk volumes. The parted faces keep the boundary's repeat, with no larger reconstruction, and may keep part of the boundary. This sort missed its lab check, of clean boundaries in metals. The median of three of our higher-energy boundaries stood for a polycrystal. The energies were measured hot, and ours are at 0 K. Works of separation are unchecked."], "members": [{"member": "Al", "r²SCAN": 0.54}, {"member": "Cu", "r²SCAN": 0.32}]}]}